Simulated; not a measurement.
{"formula": "AlTeBr", "space_group": "C2/m", "property": "spin–orbit splittings at the band edges", "method": {"name": "r²SCAN with spin–orbit coupling", "program": "dft", "known_error": "In our tests on 11 semiconductors with no atom heavier than tellurium, r²SCAN's split-off energies were typically 5% under the measured ones (in Carrier and Wei, arXiv:cond-mat/0403409), while its gaps are usually too narrow, and its spin splittings have had only one test against measurement (Sakano et al., arXiv:1205.3005)."}, "notes": ["The bands, and so the gap, were made self-consistent with spin–orbit coupling, with no atom moved.", "The crystal has an inversion, which with time reversal keeps every level twofold, so no band's spins are split.", "Coordinates of k are in the reciprocal axes of the conventional cell.", "The remaining notes are on the crystal's structure and ground state.", "The gap in r²SCAN+rVV10 is typically 20 to 30% too narrow, by our tests.", "With spin–orbit coupling a gap in r²SCAN+rVV10 is usually too narrow, so it needn't be nearer the real one than the gap without."], "caution": "The crystal's structure or ground state is in some doubt; see the notes after the results.", "structure": {"cell": {"a": 15.262, "b": 4.056, "c": 6.439, "beta": 93.24}, "sites": [["Al", "4i", 0.1672, 0, 0.0401], ["Te", "4i", 0.3289, 0, 0.2245], ["Br", "4i", 0.0613, 0, 0.2737]], "relaxed_in": "r²SCAN+rVV10", "starting_structure": "a calculated one from the Open Quantum Materials Database"}, "values": {"r²SCAN_gap_without_the_coupling_eV": 2.57, "r²SCAN_gap_with_the_coupling_eV": 2.34, "valence_top_at": "Γ", "conduction_bottom_at": "zone-boundary point k = (0, 0, 0.5)", "valence_spin_splitting_meV": 0, "valence_spin_splitting_coefficient_α_eV_Å": 0, "conduction_spin_splitting_meV": 0, "conduction_spin_splitting_coefficient_α_eV_Å": 0}, "ground_state": {"method": "r²SCAN+rVV10", "program": "dft", "energy_above_hull_meV_per_atom": 17, "magnetic_order": "none"}, "notes_on_the_results": {"notes": ["Without the coupling, neither edge is a threefold level that lies clear of the other bands, so no split-off energy is given.", "The remaining notes are on the crystal's structure and ground state.", "The crystal's relaxation moved far from the starting structure.", "The crystal lies 17 meV per atom above another structure of this formula, one from Alexandria in space group Pnnm."]}, "run_times": {"this_property": ["r²SCAN single point, 2 runs (6 atoms): 5 s (48 k-points) and 9 s (200 k-points) on 4 vCPUs (AMD EPYC).", "r²SCAN single point with band energies, 2 runs (6 atoms, 48 k-points): 7 s (bands at 25 k-points) and 11 s (bands at 103 k-points) on 4 vCPUs (AMD EPYC).", "r²SCAN+SOC single point with band energies (6 atoms, 48 k-points, with a search for the band edges over many further k-points): 6 s on 16 vCPUs (AMD EPYC).", "Together these used 3.7 vCPU-minutes."]}}